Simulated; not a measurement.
{"formula": "Ba6Ru3O12Cl2", "space_group": "P-3m1", "property": "surface energy and band edges", "of": {"face": "(0 0 0 1)", "terminations": ["Cl, with Ba at 0.90 Å beneath it as cut", "Cl, with Ba at 0.94 Å beneath it as cut"]}, "method": {"name": "r²SCAN on a slab", "program": "dft"}, "notes": ["The cut breaks 6.7 Ba–Cl (3.20 to 3.24 Å) bonds per nm², for the two new faces together.", "The slab's two sides differ, so its energy and stress are their means, and any pair of numbers is in the order of the terminations.", "The slab is bare and stoichiometric. A learned potential (PET-OMat) chose its cut.", "The remaining notes are on the crystal's structure and ground state.", "r²SCAN can choose the wrong magnetic order, or give one to a crystal that really has none."], "caution": "Some of these results are doubtful; see the notes after them.", "structure": {"cell": {"a": 5.855, "c": 14.92}, "sites": [["Ba", "2d", "1/3", "2/3", 0.0781], ["Ba", "2d", "1/3", "2/3", 0.3612], ["Ba", "2d", "1/3", "2/3", 0.7874], ["Ru", "1a", 0, 0, 0], ["Ru", "2c", 0, 0, 0.1751], ["O", "6i", 0.1551, 0.8449, 0.9191], ["O", "6i", 0.1599, 0.8401, 0.238], ["Cl", "2d", "1/3", "2/3", 0.577]], "relaxed_in": "r²SCAN", "starting_structure": "a measured one from the Crystallography Open Database", "slab": {"atoms": 92, "thickness_A": 29.8, "surface_cell": {"a": 5.86, "b": 10.14, "gamma": 90.0}}}, "values": {"mean_surface_energy_J_per_m2": null, "ionisation_energy_eV": null, "electron_affinity_eV": null}, "ground_state": {"method": "r²SCAN", "program": "dft", "energy_above_hull_meV_per_atom": 11, "magnetic_order": "antiferromagnetic"}, "notes_on_the_results": {"notes": ["As cut, the slab has an electric field inside, from a polar cut or from charge that passes between its sides, and it wasn't relaxed. Another termination of this face needn't have one. Such a field tilts a slab's levels, and makes its energy depend on its thickness. So its figures are unreliable, and none is given as a value.", "The remaining notes are on the crystal's structure and ground state.", "In its magnetic order, a distortion shifts atoms by up to 0.04 Å, which is averaged out in the structure that is given.", "Without a U, the gap in r²SCAN of a compound with moments on an open d shell can be several times too narrow.", "The ground state leaves out spin–orbit coupling, which is strong on Ru, and can change or remove the moments, and with them the order and any gap."], "on_the_method": {"known_error": "None applies, since it gives no value."}}, "run_times": {"this_property": ["The learned potential PET-OMat, first guess at the structure, which DFT may not use (46 atoms): 13 s on 4 vCPUs (Intel Xeon).", "The learned potential PET-OMat, screening and relaxations of candidate slabs, 2 runs: 6.1 min (at most 96 atoms, 6 faces) and 7.5 min (at most 200 atoms, 7 faces) on 16 vCPUs.", "r²SCAN single point, 2 runs (spin-polarised): 51 s (46 atoms, 45 k-points) and 97 s (92 atoms, 15 k-points, cell with vacuum) on 16 vCPUs (AMD EPYC).", "r²SCAN single point with band energies, 2 runs (46 atoms, bands at 1 k-point, spin-polarised): 19 s (10 k-points) and 27 s (25 k-points) on 16 vCPUs (AMD EPYC).", "HSE06 single point with band energies (46 atoms, 10 k-points, bands at 4 k-points, spin-polarised): 2.6 min on 32 vCPUs (AMD EPYC).", "Together these used 5.9 vCPU-hours."]}}